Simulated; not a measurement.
{"formula": "C23H16S", "space_group": "P-1", "property": "orbital make-up of the electronic states", "method": {"name": "r²SCAN+rVV10, with Löwdin's projections of the states", "program": "our DFT code", "known_error": "In our tests on 61 crystals, our DFT code and VASP agreed within 0.05 eV on a centre and 1 point on a share nine times in ten, but another choice of orbitals often changes a share by 10 to 60% of itself, and typically moves a centre by 0.1 eV, or by 0.3 for an early metal's d and 0.7 for a metal's p."}, "notes": ["Our DFT code projects the states on free atoms' orbitals, made orthogonal by Löwdin's method, and our own script averages over energy, so counts and shares are approximate.", "A shell's centre is the mean energy of the middle 80% of its filled states, over all its element's atoms, and its marks are the means around their 10% and 90% points. Its count includes its share of the bonds, so a formally empty shell has one too.", "Energies are from the valence-band top, and states are counted down to −12 eV, or −17 for C 2p and S 3p. A shell may have gaps between its marks, so its centre is a mean and needn't be a level. Weight in a distant band can pull a mark far out, and the centre too.", "The shares of the highest filled and the lowest empty state are means over any states that are degenerate with them. Those within 0.3 eV can differ, since a flatter band nearby can outweigh that state.", "The rest of the states lies in shells that aren't named, such as most elements' outer s, or in no orbital, as between the atoms.", "The remaining notes are on the crystal's structure and ground state.", "In a crystal of molecules, the gap in r²SCAN+rVV10 was typically 35 to 45% narrower than by G₀W₀ in our tests."], "structure": {"cell": {"a": 6.245, "b": 10.609, "c": 12.742, "alpha": 108.92, "beta": 101.66, "gamma": 93.18}, "sites": [["C", "2i", 0.0151, 0.0686, 0.2928], ["C", "2i", 0.0354, 0.7254, 0.4117], ["C", "2i", 0.0564, 0.1271, 0.4108], ["C", "2i", 0.0882, 0.7914, 0.5375], ["C", "2i", 0.0873, 0.4027, 0.83], ["C", "2i", 0.1056, 0.6897, 0.2203], ["C", "2i", 0.1537, 0.3656, 0.6426], ["C", "2i", 0.1699, 0.7539, 0.342], ["C", "2i", 0.1714, 0.9099, 0.7772], ["C", "2i", 0.1763, 0.3289, 0.1702], ["C", "2i", 0.2138, 0.9702, 0.9046], ["C", "2i", 0.2169, 0.4313, 0.763], ["C", "2i", 0.2407, 0.7201, 0.1525], ["C", "2i", 0.2771, 0.7718, 0.6077], ["C", "2i", 0.2655, 0.3233, 0.077], ["C", "2i", 0.2874, 0.4073, 0.2803], ["C", "2i", 0.3173, 0.8298, 0.7255], ["C", "2i", 0.3674, 0.8448, 0.3887], ["C", "2i", 0.4204, 0.5212, 0.7978], ["C", "2i", 0.4323, 0.8074, 0.201], ["C", "2i", 0.4658, 0.3983, 0.0924], ["C", "2i", 0.4962, 0.8704, 0.3206], ["C", "2i", 0.4898, 0.4805, 0.2955], ["H", "2i", 0.0174, 0.273, 0.1575], ["H", "2i", 0.0733, 1.0175, 0.9305], ["H", "2i", 0.1306, 0.006, 0.2551], ["H", "2i", 0.1319, 0.4514, 0.9219], ["H", "2i", 0.2025, 0.1093, 0.4637], ["H", "2i", 0.1764, 0.2613, -0.0083], ["H", "2i", 0.1888, 0.6713, 0.0606], ["H", "2i", 0.2156, 0.412, 0.3519], ["H", "2i", 0.246, 0.8944, 0.9451], ["H", "2i", 0.3587, 0.0465, 0.9403], ["H", "2i", 0.3922, 0.7096, 0.5695], ["H", "2i", 0.3514, 0.0611, 0.6421], ["H", "2i", 0.4173, 0.8932, 0.4804], ["H", "2i", 0.4641, 0.8119, 0.7782], ["H", "2i", 0.4686, 0.604, 0.9807], ["H", "2i", 0.4634, 0.1722, 0.8515], ["S", "2i", 0.3425, 0.4153, 0.5746]], "relaxed_in": "r²SCAN+rVV10", "starting_structure": "a measured one from the Crystallography Open Database"}, "values": {"filled_shells": {"C 2p": {"electrons_per_atom": 3.1, "centre_eV": null, "lower_mark_eV": null, "upper_mark_eV": -1.6}, "H 1s": {"electrons_per_atom": 0.7, "centre_eV": -6.08, "lower_mark_eV": -10.1, "upper_mark_eV": -3.5}, "S 3p": {"electrons_per_atom": 4.0, "centre_eV": -3.79, "lower_mark_eV": -8.2, "upper_mark_eV": -0.4}}, "shares_within_0.3_eV_of_the_valence_band_top_percent": {"C 2p": 76, "S 3p": 22, "the rest": 1}, "shares_within_0.3_eV_of_the_conduction_band_bottom_percent": {"C 2p": 95, "H 1s": 1, "the rest": 4}, "shares_of_the_highest_filled_state_percent": {"C 2p": 76, "S 3p": 23, "the rest": 1}, "shares_of_the_lowest_empty_state_percent": {"C 2p": 95, "H 1s": 1, "the rest": 5}}, "ground_state": {"method": "r²SCAN+rVV10", "program": "our DFT code", "energy_above_hull_meV_per_atom": 141, "magnetic_order": "none"}, "notes_on_the_results": {"notes": ["Part of C 2p lies far down, among the s bands, which pull its lower mark down to −11.9 eV, and can pull its centre too, which comes out at −5.64 eV, so neither is given as a value.", "The remaining notes are on the crystal's structure and ground state.", "Its volume ends 7% smaller than in the measured structure from which it began. The calculation leaves out thermal and zero-point expansion."]}, "run_times": {"this_property": ["Our DFT code, r²SCAN+rVV10 single point with density of states (80 atoms, 36 k-points, 270-point k-mesh for the density of states): 6.8 min on 16 vCPUs (Intel Xeon)."]}}